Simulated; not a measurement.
{"formula": "LiSrBi", "space_group": "Pnma", "property": "surface energy and band edges", "of": {"face": "(1 0 1)", "termination": "Bi, with 2 Sr at 0.15 Å beneath it as cut"}, "method": {"name": "r²SCAN+rVV10 on a slab, with HSE06 for the band edges that are marked so", "program": "dft", "known_error": "In our tests on ten faces, ionisation energies were on average 0.4 eV off in HSE06 and 0.8 in r²SCAN, and up to 1.1 and 1.7 too low (MgO), and seven faces' affinities 0.3 and 0.4 eV off on average, and up to 0.9 and 1.2; the surface energy is untested."}, "notes": ["The band edges are the crystal's own, and leave out the face's states in the gap.", "The slab is bare and stoichiometric. A learned potential (PET-OMat) chose its cut and starting positions, from which r²SCAN+rVV10 relaxed it, with its middle held. A reconstruction may have been missed.", "The remaining notes are on the crystal's structure and ground state.", "The ground state's two gaps alone don't show whether spin–orbit coupling has inverted the bands.", "Without spin–orbit coupling, the gap in r²SCAN+rVV10 of a compound of Pb, Bi or Po can be far wider than the real one, as it is in PbTe and Bi₂Te₃.", "With spin–orbit coupling a gap in r²SCAN+rVV10 is usually too narrow, unless the bands are inverted, so it needn't be nearer the real one than the gap without."], "caution": "Some of these results are doubtful; see the notes after them.", "structure": {"cell": {"a": 8.148, "b": 4.894, "c": 8.594}, "sites": [["Li", "4c", 0.1589, 0.25, 0.0753], ["Sr", "4c", 0.0038, 0.25, 0.7077], ["Bi", "4c", 0.276, 0.25, 0.4062]], "relaxed_in": "r²SCAN+rVV10", "starting_structure": "a calculated one from the Materials Project", "slab": {"atoms": 36, "thickness_A": 17.7, "surface_cell": {"a": 4.89, "b": 11.84, "gamma": 90.0}}}, "values": {"surface_energy_J_per_m2": 0.73, "ionisation_energy_eV": 3.1, "electron_affinity_eV": 2.19, "ionisation_energy_hse06_eV": 3.11, "electron_affinity_hse06_eV": 2.07, "gap_at_face_eV": 0.65, "empty_surface_states_below_conduction_bottom_eV": 0.27, "tensile_surface_stress_averaged_over_directions_N_per_m": 0.2, "outer_atoms_move_out_from_slab_middle_A": {"Bi": -0.12}}, "ground_state": {"method": "r²SCAN+rVV10", "program": "dft", "energy_above_hull_meV_per_atom": 0, "magnetic_order": "none"}, "notes_on_the_results": {"notes": ["The cut breaks 10.4 Sr–Bi (3.41 to 3.48 Å) and 3.5 Li–Bi (3.00 Å) bonds per nm², besides 10.4 Li–Sr (3.72 to 3.85 Å) contacts, for the two new faces together.", "The values leave out spin–orbit coupling, which takes the crystal's gap from 0.92 to 0.42 eV, and can move both band edges. If it inverts the bands, the real face may have states that cross the gap.", "Another cut of this face gives 0.77 J/m².", "The remaining notes are on the crystal's structure and ground state.", "Only estimates put some other structures of this formula higher, so one may still be lower. They rest partly on a stored DFT result in the DFT code's r²SCAN, shifted by a fit to the scale of the DFT code's r²SCAN+rVV10, and partly on a structure that a learned potential relaxed, and DFT didn't."]}, "run_times": {"this_property": ["The learned potential PET-OMat, first guess at the structure, which DFT may not use (12 atoms): 7 s on 4 vCPUs (AMD EPYC).", "The learned potential PET-OMat, screening and relaxations of candidate slabs, 4 runs (at most 128 atoms): from 33 s (1 face) to 3.7 min (13 faces) on 16 vCPUs (AMD EPYC), summing to 5.7 min.", "r²SCAN+rVV10 relaxation in a fixed cell, 10 runs (cell with vacuum): from 15 s (24 atoms, 15 k-points, 6 steps) to 58 s (24 atoms, 15 k-points, 5 steps) on 16 vCPUs, summing to 6.2 min.", "r²SCAN+rVV10 single point, 10 runs (cell with vacuum): from 9 s (24 atoms, 18 k-points) to 75 s (36 atoms, 24 k-points) on 16 vCPUs, summing to 5.7 min.", "r²SCAN+rVV10 single point, 8 runs: from 24 s (12 atoms, 108 k-points) to 50 s (24 atoms, 8 k-points, cell with vacuum) on 4 vCPUs (Intel Xeon), summing to 4.9 min.", "r²SCAN+rVV10 single point with band energies, 5 runs (36 atoms, cell with vacuum): from 34 s (18 k-points, bands at 18 k-points) to 1.8 min (24 k-points, bands at 22 k-points) on 16 vCPUs, summing to 5.8 min.", "r²SCAN+rVV10 single point with band energies (12 atoms, 54 k-points, bands at 1 k-point): 16 s on 4 vCPUs (Intel Xeon).", "HSE06 single point with band energies (12 atoms, 54 k-points, bands at 1 k-point): 13 s on 16 vCPUs (AMD EPYC).", "HSE06 single point, 5 runs (24 atoms, 8 k-points, cell with vacuum): 42 s to 2.0 min each on 16 vCPUs, summing to 7.5 min.", "Together these used 8.6 vCPU-hours.", "These runs were for 5 cuts of its faces together."]}}